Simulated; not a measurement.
{"series": "on amorphous InGaZnO₄ with 6.9 OH per nm²: MCl₄ binds at O–H and loses Cl as HCl", "what_changes": "the central atom M", "about": "These values are gathered from the members' own records, and the series may have further members that aren't given here. A pair of members is compared in the methods that have both. The methods disagree on it if two put it in opposite orders, each by more than any stated margin, and it's otherwise too close to tell if one is within that margin. Signs are counted likewise. A percentage is null where the mean size is within the margin. Agreement between methods doesn't show that they're right.", "quantities": [{"quantity": "the saddle's energy from the gas, in eV", "methods_and_checks": ["Plane-wave PAW DFT on slabs in the DFT code, with no zero-point terms. A learned potential proposed the structures, r²SCAN+rVV10 converged them, and any other method is a single point on those. This sort of step missed our check against measurements. Against 4 measured apparent activation energies, of silanes with silica's OH and of water with Al–CH₃, with zero-point terms added, r²SCAN+rVV10 was off by 0.27 eV on average (31% of their mean size), and too low in 2. On the same structures the error was 0.26 eV (30%) in HSE06-D3(BJ), 0.28 eV (33%) in rev-vdW-DF2, 0.48 eV (56%) in RPBE. Of 5 differences over 0.3 eV between those cases, r²SCAN+rVV10 had the right sign in 3, and was off by 0.45 eV (55%) on average. One reference was measured in supercritical CO₂, and one is our slope through two measured rates. No barrier of a metal precursor, or on a nitride, was checked. As a rough test of energies, one molecule's ligand exchanges in r²SCAN+rVV10 released this share of a whole cycle's measured heat, which includes the film's condensation: 72% for Al₂O₃. RPBE has no dispersion term, so can put a state that dispersion binds, as it does a large adsorbed molecule, far too high. The methods' agreement is therefore also counted without it."], "members": [{"member": "Hf", "note": "It lies at whichever site of one amorphous patch its own search chose, so a difference from another member can be that of their sites.", "r²SCAN+rVV10": -1.82, "HSE06-D3(BJ)": -1.89, "rev-vdW-DF2": -1.44, "RPBE": 0.0, "ωB97M-V": -1.77}, {"member": "Ti", "note": "Its own record lists a doubt. It lies at whichever site of one amorphous patch its own search chose, so a difference from another member can be that of their sites.", "r²SCAN+rVV10": -1.26, "HSE06-D3(BJ)": -1.24, "rev-vdW-DF2": -0.72, "RPBE": 1.29, "ωB97M-V": -1.19}], "agreement": {"margin": 0.03, "all methods but RPBE": {"on_each_member's_sign": {"agree": 2, "disagree": 0}, "on_each_pair's_order": {"agree": 1, "disagree": 0}}, "all methods": {"on_each_member's_sign": {"agree": 0, "disagree": 1, "too_close_to_tell": 1}, "on_each_pair's_order": {"agree": 1, "disagree": 0}}, "HSE06-D3(BJ) against r²SCAN+rVV10": {"on_each_member's_sign": {"agree": 2, "disagree": 0}, "on_each_pair's_order": {"agree": 1, "disagree": 0}, "mean_difference": -0.025, "mean_absolute_difference_as_percent_of_the_mean_size": 2.9, "mean_absolute_difference_in_changes_between_members_as_percent_of_their_mean_size": 16.1}, "rev-vdW-DF2 against r²SCAN+rVV10": {"on_each_member's_sign": {"agree": 2, "disagree": 0}, "on_each_pair's_order": {"agree": 1, "disagree": 0}, "mean_difference": 0.46, "mean_absolute_difference_as_percent_of_the_mean_size": 29.9, "mean_absolute_difference_in_changes_between_members_as_percent_of_their_mean_size": 28.6}, "ωB97M-V against r²SCAN+rVV10": {"on_each_member's_sign": {"agree": 2, "disagree": 0}, "on_each_pair's_order": {"agree": 1, "disagree": 0}, "mean_difference": 0.06, "mean_absolute_difference_as_percent_of_the_mean_size": 3.9, "mean_absolute_difference_in_changes_between_members_as_percent_of_their_mean_size": 3.6}, "RPBE against r²SCAN+rVV10": {"on_each_member's_sign": {"agree": 0, "disagree": 1, "too_close_to_tell": 1}, "on_each_pair's_order": {"agree": 1, "disagree": 0}, "mean_difference": 2.19, "mean_absolute_difference_as_percent_of_the_mean_size": 141.9, "mean_absolute_difference_in_changes_between_members_as_percent_of_their_mean_size": 130.4}}}, {"quantity": "the reaction energy, in eV", "methods_and_checks": ["Plane-wave PAW DFT on slabs in the DFT code, with no zero-point terms. A learned potential proposed the structures, r²SCAN+rVV10 converged them, and any other method is a single point on those. This sort of step missed our check against measurements. Against 4 measured apparent activation energies, of silanes with silica's OH and of water with Al–CH₃, with zero-point terms added, r²SCAN+rVV10 was off by 0.27 eV on average (31% of their mean size), and too low in 2. On the same structures the error was 0.26 eV (30%) in HSE06-D3(BJ), 0.28 eV (33%) in rev-vdW-DF2, 0.48 eV (56%) in RPBE. Of 5 differences over 0.3 eV between those cases, r²SCAN+rVV10 had the right sign in 3, and was off by 0.45 eV (55%) on average. One reference was measured in supercritical CO₂, and one is our slope through two measured rates. No barrier of a metal precursor, or on a nitride, was checked. As a rough test of energies, one molecule's ligand exchanges in r²SCAN+rVV10 released this share of a whole cycle's measured heat, which includes the film's condensation: 72% for Al₂O₃. RPBE has no dispersion term, so can put a state that dispersion binds, as it does a large adsorbed molecule, far too high. The methods' agreement is therefore also counted without it."], "members": [{"member": "Hf", "note": "It lies at whichever site of one amorphous patch its own search chose, so a difference from another member can be that of their sites.", "r²SCAN+rVV10": -1.44, "HSE06-D3(BJ)": -1.51, "rev-vdW-DF2": -1.16, "RPBE": -0.2, "ωB97M-V": -1.53}, {"member": "Ti", "note": "Its own record lists a doubt. It lies at whichever site of one amorphous patch its own search chose, so a difference from another member can be that of their sites.", "r²SCAN+rVV10": -1.23, "HSE06-D3(BJ)": -1.31, "rev-vdW-DF2": -0.9, "RPBE": 0.14, "ωB97M-V": -1.32}], "agreement": {"margin": 0.03, "all methods but RPBE": {"on_each_member's_sign": {"agree": 2, "disagree": 0}, "on_each_pair's_order": {"agree": 1, "disagree": 0}}, "all methods": {"on_each_member's_sign": {"agree": 1, "disagree": 1}, "on_each_pair's_order": {"agree": 1, "disagree": 0}}, "HSE06-D3(BJ) against r²SCAN+rVV10": {"on_each_member's_sign": {"agree": 2, "disagree": 0}, "on_each_pair's_order": {"agree": 1, "disagree": 0}, "mean_difference": -0.075, "mean_absolute_difference_as_percent_of_the_mean_size": 5.6, "mean_absolute_difference_in_changes_between_members_as_percent_of_their_mean_size": 4.8}, "rev-vdW-DF2 against r²SCAN+rVV10": {"on_each_member's_sign": {"agree": 2, "disagree": 0}, "on_each_pair's_order": {"agree": 1, "disagree": 0}, "mean_difference": 0.305, "mean_absolute_difference_as_percent_of_the_mean_size": 22.8, "mean_absolute_difference_in_changes_between_members_as_percent_of_their_mean_size": 23.8}, "ωB97M-V against r²SCAN+rVV10": {"on_each_member's_sign": {"agree": 2, "disagree": 0}, "on_each_pair's_order": {"agree": 1, "disagree": 0}, "mean_difference": -0.09, "mean_absolute_difference_as_percent_of_the_mean_size": 6.7, "mean_absolute_difference_in_changes_between_members_as_percent_of_their_mean_size": 0.0}, "RPBE against r²SCAN+rVV10": {"on_each_member's_sign": {"agree": 1, "disagree": 1}, "on_each_pair's_order": {"agree": 1, "disagree": 0}, "mean_difference": 1.31, "mean_absolute_difference_as_percent_of_the_mean_size": 97.8, "mean_absolute_difference_in_changes_between_members_as_percent_of_their_mean_size": 61.9}}}]}